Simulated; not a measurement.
{"formula": "AgCd2GaS4", "space_group": "Pmn2_1", "property": "shifts of the vibrations at Γ with pressure", "method": {"name": "harmonic modes at Γ, from force constants by perturbation theory in r²SCAN, in cells with 2% less and more volume, with the shape and atoms relaxed", "program": "The DFT code, with our own scripts for the modes and their slopes", "known_error": "In our tests on 14 insulators without moments, half of 62 measured slopes, all under 10 cm⁻¹ per GPa, were met within 0.4, and nine in ten within 1.1."}, "notes": ["A Grüneisen parameter is −d ln ν/d ln V, and a slope is that times the frequency over the bulk modulus, both at zero pressure and 0 K.", "Under 50 cm⁻¹ neither a Grüneisen parameter nor a slope counts as a value, since a small error in the forces can change them much.", "In our tests, two codes' Grüneisen parameters differed by up to 0.15 for lines above 170 cm⁻¹, and mostly by up to 0.4 for those from 90 to 150, and none under 90 was compared. For a line near 90 cm⁻¹ that pressure softens fast, they were −5.9 and −4.4.", "Polar modes are taken at their transverse frequencies.", "The remaining notes are on the crystal's structure and ground state.", "r²SCAN puts Cu's and Ag's filled d levels too high, so such a compound's gap is typically 0.6 to 1.1 eV too narrow, and can close."], "values": {"highest_mode_slope_cm-1_per_GPa": 7.7, "highest_mode_gruneisen_parameter": 1.39, "least_gruneisen_parameter_of_modes_from_50_cm-1": -0.8, "modes": [{"frequency_cm-1": 36, "symmetry": "A2", "allowed_in": "Raman", "gruneisen_parameter": null, "slope_cm-1_per_GPa": null, "kinetic_energy_and_motion": "Ag 72%"}, {"frequency_cm-1": 40, "symmetry": "A1", "allowed_in": "Raman and infrared", "gruneisen_parameter": null, "slope_cm-1_per_GPa": null, "kinetic_energy_and_motion": "Ag 58%, Cd 27%"}, {"frequency_cm-1": 41, "symmetry": "A2", "allowed_in": "Raman", "gruneisen_parameter": null, "slope_cm-1_per_GPa": null, "kinetic_energy_and_motion": "Cd 84%, S 16%"}, {"frequency_cm-1": 42, "symmetry": "B1", "allowed_in": "Raman and infrared", "gruneisen_parameter": null, "slope_cm-1_per_GPa": null, "kinetic_energy_and_motion": "Ag 53%, Cd 36%"}, {"frequency_cm-1": 50, "symmetry": "B2", "allowed_in": "Raman and infrared", "gruneisen_parameter": null, "slope_cm-1_per_GPa": null, "kinetic_energy_and_motion": "Ag 70%, Cd 20%"}, {"frequency_cm-1": 55, "symmetry": "A1", "allowed_in": "Raman and infrared", "gruneisen_parameter": -0.8, "slope_cm-1_per_GPa": -0.7, "kinetic_energy_and_motion": "Ag 48%, Cd 39%"}, {"frequency_cm-1": 61, "symmetry": "B2", "allowed_in": "Raman and infrared", "gruneisen_parameter": -0.1, "slope_cm-1_per_GPa": -0.1, "kinetic_energy_and_motion": "Ag 71%"}, {"frequency_cm-1": 61, "symmetry": "A2", "allowed_in": "Raman", "gruneisen_parameter": -0.3, "slope_cm-1_per_GPa": -0.2, "kinetic_energy_and_motion": "Cd 88%"}, {"frequency_cm-1": 63, "symmetry": "B1", "allowed_in": "Raman and infrared", "gruneisen_parameter": -0.2, "slope_cm-1_per_GPa": -0.2, "kinetic_energy_and_motion": "Cd 88%"}, {"frequency_cm-1": 68, "symmetry": "A1", "allowed_in": "Raman and infrared", "gruneisen_parameter": 0.6, "slope_cm-1_per_GPa": 0.6, "kinetic_energy_and_motion": "Ag 43%, Cd 26%, Ga 21%"}, {"frequency_cm-1": 75, "symmetry": "B2", "allowed_in": "Raman and infrared", "gruneisen_parameter": 0.0, "slope_cm-1_per_GPa": 0.0, "kinetic_energy_and_motion": "Cd 60%, Ga 21%"}, {"frequency_cm-1": 77, "symmetry": "A2", "allowed_in": "Raman", "gruneisen_parameter": 0.1, "slope_cm-1_per_GPa": 0.1, "kinetic_energy_and_motion": "Cd 79%"}, {"frequency_cm-1": 84, "symmetry": "B1", "allowed_in": "Raman and infrared", "gruneisen_parameter": 0.1, "slope_cm-1_per_GPa": 0.2, "kinetic_energy_and_motion": "Cd 74%, Ga 16%"}, {"frequency_cm-1": 89, "symmetry": "A1", "allowed_in": "Raman and infrared", "gruneisen_parameter": 0.2, "slope_cm-1_per_GPa": 0.2, "kinetic_energy_and_motion": "Cd 67%, Ga 20%"}, {"frequency_cm-1": 112, "symmetry": "B2", "allowed_in": "Raman and infrared", "gruneisen_parameter": 1.0, "slope_cm-1_per_GPa": 1.8, "kinetic_energy_and_motion": "Cd 76%, Ag 17%"}, {"frequency_cm-1": 126, "symmetry": "A2", "allowed_in": "Raman", "gruneisen_parameter": 1.8, "slope_cm-1_per_GPa": 3.6, "kinetic_energy_and_motion": "Ga 47%, S 25%, Ag 22%"}, {"frequency_cm-1": 130, "symmetry": "B1", "allowed_in": "Raman and infrared", "gruneisen_parameter": 2.1, "slope_cm-1_per_GPa": 4.3, "kinetic_energy_and_motion": "Ga 31%, Cd 25%, Ag 23%"}, {"frequency_cm-1": 145, "symmetry": "A1", "allowed_in": "Raman and infrared", "gruneisen_parameter": 1.3, "slope_cm-1_per_GPa": 3.1, "kinetic_energy_and_motion": "Ga 34%, Cd 34%, S 17%"}, {"frequency_cm-1": 149, "symmetry": "B2", "allowed_in": "Raman and infrared", "gruneisen_parameter": 0.8, "slope_cm-1_per_GPa": 1.8, "kinetic_energy_and_motion": "Ga 42%, Cd 35%, S 22%"}, {"frequency_cm-1": 156, "symmetry": "A1", "allowed_in": "Raman and infrared", "gruneisen_parameter": 1.1, "slope_cm-1_per_GPa": 2.7, "kinetic_energy_and_motion": "Ga 46%, Cd 30%, S 17%"}, {"frequency_cm-1": 157, "symmetry": "B2", "allowed_in": "Raman and infrared", "gruneisen_parameter": 1.0, "slope_cm-1_per_GPa": 2.6, "kinetic_energy_and_motion": "Ga 45%, Cd 26%, S 19%"}, {"frequency_cm-1": 213, "symmetry": "A1", "allowed_in": "Raman and infrared", "gruneisen_parameter": 1.79, "slope_cm-1_per_GPa": 6.1, "kinetic_energy_and_motion": "S 82%"}, {"frequency_cm-1": 218, "symmetry": "B2", "allowed_in": "Raman and infrared", "gruneisen_parameter": 1.51, "slope_cm-1_per_GPa": 5.2, "kinetic_energy_and_motion": "S 78%"}, {"frequency_cm-1": 219, "symmetry": "A2", "allowed_in": "Raman", "gruneisen_parameter": 1.94, "slope_cm-1_per_GPa": 6.8, "kinetic_energy_and_motion": "S 89%"}, {"frequency_cm-1": 234, "symmetry": "A1", "allowed_in": "Raman and infrared", "gruneisen_parameter": 1.56, "slope_cm-1_per_GPa": 5.8, "kinetic_energy_and_motion": "S 86%"}, {"frequency_cm-1": 237, "symmetry": "B1", "allowed_in": "Raman and infrared", "gruneisen_parameter": 1.81, "slope_cm-1_per_GPa": 6.8, "kinetic_energy_and_motion": "S 80%"}, {"frequency_cm-1": 238, "symmetry": "B2", "allowed_in": "Raman and infrared", "gruneisen_parameter": 1.93, "slope_cm-1_per_GPa": 7.3, "kinetic_energy_and_motion": "S 86%"}, {"frequency_cm-1": 245, "symmetry": "B2", "allowed_in": "Raman and infrared", "gruneisen_parameter": 1.62, "slope_cm-1_per_GPa": 6.3, "kinetic_energy_and_motion": "S 89%"}, {"frequency_cm-1": 246, "symmetry": "A1", "allowed_in": "Raman and infrared", "gruneisen_parameter": 1.73, "slope_cm-1_per_GPa": 6.8, "kinetic_energy_and_motion": "S 87%"}, {"frequency_cm-1": 248, "symmetry": "A2", "allowed_in": "Raman", "gruneisen_parameter": 1.72, "slope_cm-1_per_GPa": 6.8, "kinetic_energy_and_motion": "S 85%"}, {"frequency_cm-1": 263, "symmetry": "B1", "allowed_in": "Raman and infrared", "gruneisen_parameter": 1.34, "slope_cm-1_per_GPa": 5.6, "kinetic_energy_and_motion": "S 83%"}, {"frequency_cm-1": 268, "symmetry": "B1", "allowed_in": "Raman and infrared", "gruneisen_parameter": 1.41, "slope_cm-1_per_GPa": 6.0, "kinetic_energy_and_motion": "S 94%"}, {"frequency_cm-1": 270, "symmetry": "A1", "allowed_in": "Raman and infrared", "gruneisen_parameter": 1.52, "slope_cm-1_per_GPa": 6.5, "kinetic_energy_and_motion": "S 84%"}, {"frequency_cm-1": 275, "symmetry": "B2", "allowed_in": "Raman and infrared", "gruneisen_parameter": 1.45, "slope_cm-1_per_GPa": 6.3, "kinetic_energy_and_motion": "S 89%"}, {"frequency_cm-1": 276, "symmetry": "A2", "allowed_in": "Raman", "gruneisen_parameter": 1.48, "slope_cm-1_per_GPa": 6.5, "kinetic_energy_and_motion": "S 88%"}, {"frequency_cm-1": 295, "symmetry": "B1", "allowed_in": "Raman and infrared", "gruneisen_parameter": 1.43, "slope_cm-1_per_GPa": 6.7, "kinetic_energy_and_motion": "S 90%"}, {"frequency_cm-1": 308, "symmetry": "A2", "allowed_in": "Raman", "gruneisen_parameter": 1.23, "slope_cm-1_per_GPa": 6.0, "kinetic_energy_and_motion": "S 91%"}, {"frequency_cm-1": 332, "symmetry": "A1", "allowed_in": "Raman and infrared", "gruneisen_parameter": 1.48, "slope_cm-1_per_GPa": 7.8, "kinetic_energy_and_motion": "S 77%, Ga 23%; stretches Ga–S"}, {"frequency_cm-1": 338, "symmetry": "B1", "allowed_in": "Raman and infrared", "gruneisen_parameter": 1.43, "slope_cm-1_per_GPa": 7.7, "kinetic_energy_and_motion": "S 78%, Ga 21%; stretches Ga–S"}, {"frequency_cm-1": 339, "symmetry": "A1", "allowed_in": "Raman and infrared", "gruneisen_parameter": 1.17, "slope_cm-1_per_GPa": 6.3, "kinetic_energy_and_motion": "S 99%; stretches Ga–S"}, {"frequency_cm-1": 341, "symmetry": "A2", "allowed_in": "Raman", "gruneisen_parameter": 1.33, "slope_cm-1_per_GPa": 7.2, "kinetic_energy_and_motion": "S 72%, Ga 28%; stretches Ga–S"}, {"frequency_cm-1": 341, "symmetry": "B2", "allowed_in": "Raman and infrared", "gruneisen_parameter": 1.2, "slope_cm-1_per_GPa": 6.5, "kinetic_energy_and_motion": "S 93%; stretches Ga–S"}, {"frequency_cm-1": 344, "symmetry": "B2", "allowed_in": "Raman and infrared", "gruneisen_parameter": 1.39, "slope_cm-1_per_GPa": 7.6, "kinetic_energy_and_motion": "S 81%, Ga 18%; stretches Ga–S"}, {"frequency_cm-1": 348, "symmetry": "A1", "allowed_in": "Raman and infrared", "gruneisen_parameter": 1.45, "slope_cm-1_per_GPa": 8.0, "kinetic_energy_and_motion": "S 81%, Ga 18%; stretches Ga–S"}, {"frequency_cm-1": 348, "symmetry": "B2", "allowed_in": "Raman and infrared", "gruneisen_parameter": 1.39, "slope_cm-1_per_GPa": 7.7, "kinetic_energy_and_motion": "S 79%, Ga 21%; stretches Ga–S"}], "bulk_modulus_GPa": 63, "percent_change_of_axes_for_1_percent_of_volume": {"a": 0.36, "b": 0.35, "c": 0.29}}, "structure": {"cell": {"a": 8.178, "b": 6.926, "c": 6.631}, "sites": [["Ag", "2a", 0, 0.1596, 0], ["Cd", "4b", 0.2472, 0.3239, 0.496], ["Ga", "2a", 0, 0.8228, 0.4998], ["S", "2a", 0, 0.1338, 0.6146], ["S", "2a", 0, 0.8201, 0.1557], ["S", "4b", 0.2324, 0.6749, 0.6125]], "relaxed_in": "r²SCAN", "starting_structure": "a measured one from the Crystallography Open Database"}, "ground_state": {"method": "r²SCAN", "program": "dft", "energy_above_hull_meV_per_atom": 0, "magnetic_order": "none"}, "notes_on_the_results": {"notes": ["A separate calculation of its harmonic spectrum, by frozen waves, found no imaginary mode at its own wavevectors."]}, "run_times": {"this_property": ["r²SCAN relaxation in a fixed cell, 6 runs (16 atoms, 96 k-points): from 13 s (1 step) to 33 s (4 steps) on 16 vCPUs (AMD EPYC), summing to 2.1 min.", "r²SCAN DFPT Γ-point phonons with their ground state, 3 runs (16 atoms, 48 k-points): 57 to 67 s each on 16 vCPUs (AMD EPYC), summing to 3.1 min.", "Together these used 84 vCPU-minutes."]}}